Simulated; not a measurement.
{"series": "Ions by the loss of X from As(O)X2, in the gas", "what_changes": "the ligand X", "about": "These values are gathered from the members' own records, and the series may have further members that aren't given here. A pair of members is compared in the methods that have both. The methods disagree on it if two put it in opposite orders, each by more than any stated margin, and it's otherwise too close to tell if one is within that margin. Signs are counted likewise. A percentage is null where the mean size is within the margin. Agreement between methods doesn't show that they're right.", "quantities": [{"quantity": "the threshold at 0 K of dissociative attachment, with the electron on what is lost, in eV", "methods_and_checks": ["A threshold is the least energy that an electron has to bring for the parts at rest, with no barrier or resonance calculated, and a negative one means that the step gives out energy. Single points in PySCF, in a triple-zeta basis with diffuse functions (quadruple zeta for CCSD(T)), on ωB97X-D3(BJ) structures, with a shared spin–orbit shift and, unless the value is vertical, zero-point energy. A member may never have been made. Each ion has the lowest form that any start reached. Other isomers weren't searched for, and may lie lower. Thresholds of attachment aren't checked against measurements."], "members": [{"member": "e⁻ + As(O)H2 → As(O)H + H⁻ (X = H)", "ωB97M-V": 0.88, "PBE0-D3(BJ)": 1.2, "r²SCAN-D4": 1.17, "B2GP-PLYP-D3(BJ)": 0.9, "CCSD(T)": 0.81}, {"member": "e⁻ + AsOF2 → AsOF + F⁻ (X = F)", "ωB97M-V": -0.9, "PBE0-D3(BJ)": -0.69, "r²SCAN-D4": -0.6, "B2GP-PLYP-D3(BJ)": -1.16, "CCSD(T)": -0.98}, {"member": "e⁻ + AsOCl2 → AsOCl + Cl⁻ (X = Cl)", "ωB97M-V": -2.33, "PBE0-D3(BJ)": -2.05, "r²SCAN-D4": -2.05, "B2GP-PLYP-D3(BJ)": -2.48, "CCSD(T)": -2.39}, {"member": "e⁻ + AsOBr2 → AsOBr + Br⁻ (X = Br)", "ωB97M-V": -2.5, "PBE0-D3(BJ)": -2.22, "r²SCAN-D4": -2.22, "B2GP-PLYP-D3(BJ)": -2.58, "CCSD(T)": -2.57}, {"member": "e⁻ + AsOI2 → AsOI + I⁻ (X = I)", "ωB97M-V": -2.61, "PBE0-D3(BJ)": -2.32, "r²SCAN-D4": -2.34, "B2GP-PLYP-D3(BJ)": -2.59, "CCSD(T)": -2.64}, {"member": "e⁻ + AsO(OH)2 → AsO(OH) + OH⁻ (X = OH, hydroxo)", "ωB97M-V": -0.21, "PBE0-D3(BJ)": 0.05, "r²SCAN-D4": 0.06, "B2GP-PLYP-D3(BJ)": -0.36, "CCSD(T)": -0.28}], "agreement": {"margin": 0.05, "all methods": {"on_each_member's_sign": {"agree": 5, "disagree": 1}, "on_each_pair's_order": {"agree": 14, "disagree": 0, "too_close_to_tell": 1}}, "PBE0-D3(BJ) against ωB97M-V": {"on_each_member's_sign": {"agree": 5, "disagree": 0, "too_close_to_tell": 1}, "on_each_pair's_order": {"agree": 15, "disagree": 0}, "mean_difference": 0.273, "mean_absolute_difference_as_percent_of_the_mean_size": 17.4, "mean_absolute_difference_in_changes_between_members_as_percent_of_their_mean_size": 2.5}, "r²SCAN-D4 against ωB97M-V": {"on_each_member's_sign": {"agree": 5, "disagree": 1}, "on_each_pair's_order": {"agree": 15, "disagree": 0}, "mean_difference": 0.282, "mean_absolute_difference_as_percent_of_the_mean_size": 17.9, "mean_absolute_difference_in_changes_between_members_as_percent_of_their_mean_size": 0.8}, "B2GP-PLYP-D3(BJ) against ωB97M-V": {"on_each_member's_sign": {"agree": 6, "disagree": 0}, "on_each_pair's_order": {"agree": 14, "disagree": 0, "too_close_to_tell": 1}, "mean_difference": -0.1, "mean_absolute_difference_as_percent_of_the_mean_size": 7.2, "mean_absolute_difference_in_changes_between_members_as_percent_of_their_mean_size": 7.7}, "CCSD(T) against ωB97M-V": {"on_each_member's_sign": {"agree": 6, "disagree": 0}, "on_each_pair's_order": {"agree": 15, "disagree": 0}, "mean_difference": -0.0633, "mean_absolute_difference_as_percent_of_the_mean_size": 4.0, "mean_absolute_difference_in_changes_between_members_as_percent_of_their_mean_size": 1.1}}}, {"quantity": "the threshold at 0 K of dissociative ionisation, in eV", "methods_and_checks": ["A threshold is the least energy that an electron has to bring for the parts at rest, with no barrier or resonance calculated, and a negative one means that the step gives out energy. Single points in PySCF, in a triple-zeta basis with diffuse functions (quadruple zeta for CCSD(T)), on ωB97X-D3(BJ) structures, with a shared spin–orbit shift and, unless the value is vertical, zero-point energy. A member may never have been made. Each ion has the lowest form that any start reached. Other isomers weren't searched for, and may lie lower. The check that follows covers only the members that are marked as within it. On 16 measured thresholds of dissociative ionisation (of halomethanes, three hydrides and three carbonyls), ωB97M-V is off by a mean of 0.25 eV (2.1%), which passes the limit of 3% that was set beforehand, as do its trends."], "members": [{"member": "e⁻ + As(O)H2 → As(O)H⁺ (rearranged) + H + 2 e⁻ (X = H)", "note": "As(O)H⁺ has 1 stretched or broken As–H bond (2.35 Å) and 1 new O–H contact at a bonding distance (0.98 Å). So this value isn't comparable with an intact ion's.", "ωB97M-V": 9.68, "PBE0-D3(BJ)": 9.89, "r²SCAN-D4": 10.1, "B2GP-PLYP-D3(BJ)": 9.59, "CCSD(T)": 9.81}, {"member": "e⁻ + AsOF2 → AsOF⁺ + F + 2 e⁻ (X = F)", "ωB97M-V": 13.67, "PBE0-D3(BJ)": 13.72, "r²SCAN-D4": 13.9, "B2GP-PLYP-D3(BJ)": 13.62, "CCSD(T)": 13.82}, {"member": "e⁻ + AsOCl2 → AsOCl⁺ + Cl + 2 e⁻ (X = Cl)", "ωB97M-V": 11.91, "PBE0-D3(BJ)": 12.06, "r²SCAN-D4": 12.13, "B2GP-PLYP-D3(BJ)": 11.91, "CCSD(T)": 12.0}, {"member": "e⁻ + AsOBr2 → AsOBr⁺ + Br + 2 e⁻ (X = Br)", "ωB97M-V": 11.13, "PBE0-D3(BJ)": 11.36, "r²SCAN-D4": 11.43, "B2GP-PLYP-D3(BJ)": 11.28, "CCSD(T)": 11.26}, {"member": "e⁻ + AsOI2 → AsOI⁺ + I + 2 e⁻ (X = I)", "ωB97M-V": 9.75, "PBE0-D3(BJ)": 10.21, "r²SCAN-D4": 10.23, "B2GP-PLYP-D3(BJ)": 9.77, "CCSD(T)": 9.78}, {"member": "e⁻ + AsO(OH)2 → AsO(OH)⁺ + OH + 2 e⁻ (X = OH, hydroxo)", "ωB97M-V": 11.98, "PBE0-D3(BJ)": 12.04, "r²SCAN-D4": 12.1, "B2GP-PLYP-D3(BJ)": 12.04, "CCSD(T)": 12.19}], "agreement": {"margin": 0.05, "all methods": {"on_each_member's_sign": {"agree": 6, "disagree": 0}, "on_each_pair's_order": {"agree": 13, "disagree": 0, "too_close_to_tell": 2}}, "PBE0-D3(BJ) against ωB97M-V": {"on_each_member's_sign": {"agree": 6, "disagree": 0}, "on_each_pair's_order": {"agree": 14, "disagree": 0, "too_close_to_tell": 1}, "mean_difference": 0.193, "mean_absolute_difference_as_percent_of_the_mean_size": 1.7, "mean_absolute_difference_in_changes_between_members_as_percent_of_their_mean_size": 9.6}, "r²SCAN-D4 against ωB97M-V": {"on_each_member's_sign": {"agree": 6, "disagree": 0}, "on_each_pair's_order": {"agree": 14, "disagree": 0, "too_close_to_tell": 1}, "mean_difference": 0.295, "mean_absolute_difference_as_percent_of_the_mean_size": 2.6, "mean_absolute_difference_in_changes_between_members_as_percent_of_their_mean_size": 9.0}, "B2GP-PLYP-D3(BJ) against ωB97M-V": {"on_each_member's_sign": {"agree": 6, "disagree": 0}, "on_each_pair's_order": {"agree": 15, "disagree": 0}, "mean_difference": 0.015, "mean_absolute_difference_as_percent_of_the_mean_size": 0.5, "mean_absolute_difference_in_changes_between_members_as_percent_of_their_mean_size": 5.7}, "CCSD(T) against ωB97M-V": {"on_each_member's_sign": {"agree": 6, "disagree": 0}, "on_each_pair's_order": {"agree": 14, "disagree": 0, "too_close_to_tell": 1}, "mean_difference": 0.123, "mean_absolute_difference_as_percent_of_the_mean_size": 1.1, "mean_absolute_difference_in_changes_between_members_as_percent_of_their_mean_size": 3.9}}}, {"quantity": "the threshold at 0 K of dissociative attachment, with the electron on what remains, in eV", "methods_and_checks": ["A threshold is the least energy that an electron has to bring for the parts at rest, with no barrier or resonance calculated, and a negative one means that the step gives out energy. Single points in PySCF, in a triple-zeta basis with diffuse functions (quadruple zeta for CCSD(T)), on ωB97X-D3(BJ) structures, with a shared spin–orbit shift and, unless the value is vertical, zero-point energy. A member may never have been made. Each ion has the lowest form that any start reached. Other isomers weren't searched for, and may lie lower. Thresholds of attachment aren't checked against measurements."], "members": [{"member": "e⁻ + As(O)H2 → As(O)H⁻ + H (X = H)", "ωB97M-V": 0.33, "PBE0-D3(BJ)": 0.34, "r²SCAN-D4": 0.37, "B2GP-PLYP-D3(BJ)": 0.15, "CCSD(T)": 0.29}, {"member": "e⁻ + AsOF2 → AsOF⁻ + F (X = F)", "ωB97M-V": 1.14, "PBE0-D3(BJ)": 1.14, "r²SCAN-D4": 1.29, "B2GP-PLYP-D3(BJ)": 0.93, "CCSD(T)": 1.14}, {"member": "e⁻ + AsOCl2 → AsOCl⁻ + Cl (X = Cl)", "ωB97M-V": -0.46, "PBE0-D3(BJ)": -0.31, "r²SCAN-D4": -0.26, "B2GP-PLYP-D3(BJ)": -0.64, "CCSD(T)": -0.51}, {"member": "e⁻ + AsOBr2 → AsOBr⁻ + Br (X = Br)", "ωB97M-V": -1.1, "PBE0-D3(BJ)": -0.84, "r²SCAN-D4": -0.77, "B2GP-PLYP-D3(BJ)": -1.13, "CCSD(T)": -1.08}, {"member": "e⁻ + AsOI2 → AsOI⁻ + I (X = I)", "ωB97M-V": -1.68, "PBE0-D3(BJ)": -1.37, "r²SCAN-D4": -1.36, "B2GP-PLYP-D3(BJ)": -1.59, "CCSD(T)": -1.62}, {"member": "e⁻ + AsO(OH)2 → AsO(OH)⁻ + OH (X = OH, hydroxo)", "ωB97M-V": 0.6, "PBE0-D3(BJ)": 0.64, "r²SCAN-D4": 0.68, "B2GP-PLYP-D3(BJ)": 0.51, "CCSD(T)": 0.64}], "agreement": {"margin": 0.05, "all methods": {"on_each_member's_sign": {"agree": 6, "disagree": 0}, "on_each_pair's_order": {"agree": 15, "disagree": 0}}, "PBE0-D3(BJ) against ωB97M-V": {"on_each_member's_sign": {"agree": 6, "disagree": 0}, "on_each_pair's_order": {"agree": 15, "disagree": 0}, "mean_difference": 0.128, "mean_absolute_difference_as_percent_of_the_mean_size": 14.5, "mean_absolute_difference_in_changes_between_members_as_percent_of_their_mean_size": 12.1}, "r²SCAN-D4 against ωB97M-V": {"on_each_member's_sign": {"agree": 6, "disagree": 0}, "on_each_pair's_order": {"agree": 15, "disagree": 0}, "mean_difference": 0.187, "mean_absolute_difference_as_percent_of_the_mean_size": 21.1, "mean_absolute_difference_in_changes_between_members_as_percent_of_their_mean_size": 11.1}, "B2GP-PLYP-D3(BJ) against ωB97M-V": {"on_each_member's_sign": {"agree": 6, "disagree": 0}, "on_each_pair's_order": {"agree": 15, "disagree": 0}, "mean_difference": -0.1, "mean_absolute_difference_as_percent_of_the_mean_size": 14.7, "mean_absolute_difference_in_changes_between_members_as_percent_of_their_mean_size": 10.2}, "CCSD(T) against ωB97M-V": {"on_each_member's_sign": {"agree": 6, "disagree": 0}, "on_each_pair's_order": {"agree": 15, "disagree": 0}, "mean_difference": 0.005, "mean_absolute_difference_as_percent_of_the_mean_size": 4.0, "mean_absolute_difference_in_changes_between_members_as_percent_of_their_mean_size": 4.1}}}]}